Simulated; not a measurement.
{"formula": "PbF2", "space_group": "Fm-3m", "property": "sound speeds, the Debye temperature, and rough estimates of the thermal conductivity", "method": {"name": "Christoffel's equation for sound, starting from the crystal as relaxed in r²SCAN+rVV10", "program": "dft", "run_in": "r²SCAN+rVV10", "by_quantity": ["Debye temperature, longitudinal speed of sound, transverse speed of sound: r²SCAN+rVV10, from the elastic constants"], "in_general": "The elastic constants, from strained cells in the ground state's own method, give the speeds and the Debye temperature. Cahill's model gives the conductivity of a glass, and Slack's formula a rough one for the crystal, with no scattering calculated and the anharmonicity guessed from Poisson's ratio. In our test on 51 measured crystals, with r²SCAN's elastic constants, Slack's was typically off by a factor of 2.6, either way. The ground state's own program gives the stresses. Our own scripts fit the elastic constants to them, and apply the published formulas."}, "structure": {"cell": {"a": 5.892}, "sites": [["Pb", "4a", 0, 0, 0], ["F", "8c", 0.25, 0.25, 0.25]], "relaxed_in": "r²SCAN+rVV10", "starting_structure": "a measured one from the Crystallography Open Database"}, "values": {"longitudinal_sound_speed_of_a_polycrystal_in_km/s": 3.78, "shear_sound_speed_of_a_polycrystal_in_km/s": 1.76, "Debye_mean_of_the_sound_speeds_in_km/s": 1.98, "highest_sound_speed_in_any_direction_in_km/s": 3.82, "lowest_sound_speed_in_any_direction_in_km/s": 1.71, "acoustic_impedance_of_a_polycrystal_in_MRayl": 30.1, "Debye_temperature_from_the_elastic_constants_in_K": 229, "least_lattice_thermal_conductivity_at_300_K_by_Cahill's_model_in_W/(m_K)": 0.58, "lattice_thermal_conductivity_at_300_K_by_Slack's_formula_in_W/(m_K)": 2.4}, "notes_on_the_results": {"notes": ["Sound, from the elastic constants by the DFT code's r²SCAN+rVV10: in a polycrystal 3.78 km/s lengthwise and 1.76 in shear, from a bulk modulus of 81.0 GPa, a shear modulus of 24.6 GPa and a density of 7.96 g/cm³. Its acoustic impedance is 30.1 MRayl.", "The three waves' speeds in km/s are 3.82, 1.71 and 1.71 along a. Over all directions they range from 1.71 to 3.82.", "Debye temperature: 229 K, from a mean speed of 1.98 km/s, which is over the single crystal's directions and weights the slowest waves most.", "Cahill's model gives 0.58 W/(m K) at 300 K for the conductivity that its lattice would have as a glass, which is roughly the least that it could have.", "Slack's formula gives 2.4 W/(m K) at 300 K, for 3 atoms in the primitive cell and a Grüneisen parameter of 2.24, which is only guessed from Poisson's ratio, 0.36. No scattering of phonons was calculated."]}, "run_times": {"this_calculation": ["r²SCAN+rVV10 relaxation in a fixed cell for the elastic constants, 2 runs (3 atoms, 7×7×7 k-mesh, 3 steps): 11 to 12 s each on 4 vCPUs (Intel Xeon)."]}}